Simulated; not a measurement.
{"formula": "V2MoO8", "space_group": "C2/m", "property": "dielectric response", "method": {"name": "r²SCAN perturbation theory, at 0 K", "program": "dft"}, "notes": ["The indices and the reflectance, at normal incidence, hold well below the gap and above the vibrations, and the polarisability is by Clausius and Mossotti's relation. A single permittivity is a mean over directions, and the single index and the reflectance follow from the mean electronic permittivity. The principal indices are listed lowest first, and the birefringence is their spread.", "Tensors have x along a and y in the plane of a and b, and a Born tensor is that of the atom at its site's listed position, with a row for each direction of the field. An element's sites are numbered in the structure's order.", "The listed frequencies are harmonic, at Γ and transverse, with each degenerate set given once, and a negative one is imaginary. Stability away from Γ wasn't calculated.", "The remaining notes are on the crystal's structure and ground state.", "A real form can lie above another if it is made at high pressure or temperature. DFT can also misrank two forms, as r²SCAN puts rutile above anatase, and hcp Co above bcc."], "caution": "Some of these results are doubtful; see the notes after them.", "structure": {"cell": {"a": 19.188, "b": 3.71, "c": 3.857, "beta": 90.21}, "sites": [["V", "4i", 0.1896, 0, 0.091], ["Mo", "2a", 0, 0, 0], ["O", "2b", 0, 0.5, 0], ["O", "2c", 0, 0, 0.5], ["O", "4i", 0.0987, 0, 0.0045], ["O", "4i", 0.189, 0, 0.5026], ["O", "4i", 0.2913, 0, 0.9935]], "relaxed_in": "r²SCAN", "starting_structure": "a calculated one from the Materials Project"}, "values": {"static_permittivity": null, "electronic_permittivity": 7.84, "ionic_permittivity": null, "refractive_index": 2.8, "principal_refractive_indices": [2.725, 2.833, 2.843], "birefringence": 0.118, "reflectance_below_the_gap": 0.224, "electronic_polarisability_Å3_per_formula_unit": 22.8, "static_permittivity_tensor": null, "electronic_permittivity_tensor": [[8.04, 0, 0.15], [0, 8.03, 0], [0.15, 0, 7.46]], "born_charges_e": [{"site": "V", "mean": 6.59, "tensor": [[8.38, 0, 0.32], [0, 6.78, 0], [0.28, 0, 4.62]]}, {"site": "Mo", "mean": 13.75, "tensor": [[11.73, 0, -0.03], [0, 14.71, 0], [0.36, 0, 14.81]]}, {"site": "O1", "mean": -4.87, "tensor": [[-1.6, 0, 0], [0, -10.92, 0], [-0.07, 0, -2.1]]}, {"site": "O2", "mean": -4.7, "tensor": [[-1.39, 0, 0.03], [0, -1.92, 0], [0, 0, -10.79]]}, {"site": "O3", "mean": -3.78, "tensor": [[-8.7, 0, -0.74], [0, -1.36, 0], [-0.53, 0, -1.3]]}, {"site": "O4", "mean": -1.75, "tensor": [[-1.0, 0, -0.12], [0, -0.85, 0], [-0.03, 0, -3.39]]}, {"site": "O5", "mean": -3.15, "tensor": [[-3.05, 0, 0.54], [0, -5.5, 0], [0.13, 0, -0.9]]}], "infrared_active_frequencies_cm-1": [-492, -323, -96, 73, 89, 172, 219, 230, 260, 300, 341, 398, 422, 478, 524, 549, 711, 952], "permittivity_that_each_adds": null, "other_optical_frequencies_cm-1": [75, 172, 246, 247, 286, 331, 368, 418, 507, 612, 945, 969], "highest_polar_longitudinal_frequency_cm-1": 1037}, "ground_state": {"method": "r²SCAN", "program": "dft", "energy_above_hull_meV_per_atom": 72, "magnetic_order": "none"}, "notes_on_the_results": {"notes": ["The static permittivity is too unsure to count as a result. A vibration at Γ is imaginary, at 492i cm⁻¹, so in r²SCAN the crystal would distort, unless zero-point motion or heat holds it. The ions' response holds only at a minimum. Moving the atoms along the vibration at 492i cm⁻¹ would lower the space group to Cm. From the electrons and the real vibrations alone, the static permittivity would be 82.2 along b, and from 11.3 to 27.6 in the plane of a and c, with a mean of 40.4.", "The lowest optical vibration's kinetic energy is 65% O and 35% Mo, and the highest one's 85% O and 15% V.", "By site, the lowest vibration's kinetic energy is 44% O2, 35% Mo and 17% O1.", "With so narrow a gap the electronic permittivity can be far off.", "The structure's symmetry forbids piezoelectricity.", "The remaining notes are on the crystal's structure and ground state.", "Another structure of this formula, one from the Materials Project in space group Cm, lies 48 meV per atom below the crystal.", "In r²SCAN, a gap as narrow as this crystal's is often half the real one, or less."], "on_the_method": {"known_error": "In our tests against measurements, in r²SCAN, electronic permittivities over 5, in transition metals' compounds, were typically 16% too high (12 crystals)."}}, "run_times": {"this_property": ["r²SCAN DFPT Γ-point phonons, permittivity and Born charges with their ground state (11 atoms, 160 k-points, 3,072-point k-mesh for the field's response in a reduced basis): 21 min on 16 vCPUs (AMD EPYC)."]}}